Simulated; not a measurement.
{"formula": "Zr5GeSb3", "space_group": "P6_3/mcm", "property": "orbital make-up of the electronic states", "method": {"name": "r²SCAN, with Löwdin's projections of the states", "program": "our DFT code", "known_error": "In our tests on 61 crystals, our DFT code and VASP agreed within 0.05 eV on a centre and 1 point on a share nine times in ten, but another choice of orbitals often changes a share by 10 to 60% of itself, and typically moves a centre by 0.1 eV, or by 0.3 for an early metal's d and 0.7 for a metal's p."}, "notes": ["Our DFT code projects the states on free atoms' orbitals, made orthogonal by Löwdin's method, and our own script averages over energy, so counts and shares are approximate.", "A shell's centre is the mean energy of the middle 80% of its filled states, over all its element's atoms, and its marks are the means around their 10% and 90% points. Its count includes its share of the bonds, so a formally empty shell has one too.", "Energies are from the Fermi level, and states are counted down to −17 eV. A shell may have gaps between its marks, so its centre is a mean and needn't be a level. Weight in a distant band can pull a mark far out, and the centre too.", "Densities of states are of both spins, and are converged to about 5%, except beside narrow peaks and in dips. Those at the Fermi level are averaged over about 0.1 eV, so beside a steep edge they take in its tail.", "The rest of the states lies in shells that aren't named, such as most elements' outer s, or in no orbital, as between the atoms. Most metals' empty p shells aren't projected on, so their neighbours' counts and shares take in part of that weight.", "These states are calculated without spin–orbit coupling, which would split Sb 5p."], "values": {"filled_shells": {"Zr 4d": {"electrons_per_atom": 3.3, "centre_eV": -2.45, "lower_mark_eV": -6.5, "upper_mark_eV": -0.6}, "Ge 4s": {"electrons_per_atom": 1.3, "centre_eV": -9.39, "lower_mark_eV": -10.9, "upper_mark_eV": -6.4}, "Ge 4p": {"electrons_per_atom": 2.9, "centre_eV": -3.39, "lower_mark_eV": -6.6, "upper_mark_eV": -1.4}, "Sb 5s": {"electrons_per_atom": 1.5, "centre_eV": -10.57, "lower_mark_eV": -11.5, "upper_mark_eV": -8.2}, "Sb 5p": {"electrons_per_atom": 3.5, "centre_eV": -4.01, "lower_mark_eV": -5.7, "upper_mark_eV": -2.2}}, "states_at_the_fermi_level_per_eV_per_atom": 0.49, "mean_states_per_eV_per_atom_in_ranges_from_the_fermi_level": {"−1.5 to 0 eV": 0.53, "−0.3 to 0 eV": 0.37, "0 to 0.3 eV": 0.53, "0 to 1.5 eV": 0.72}, "shares_at_the_fermi_level_percent": {"Zr 4d": 81, "Sb 5p": 8, "Ge 4p": 3, "Sb 5s": 1, "the rest": 7}, "states_at_the_fermi_level_per_eV_per_atom_of_its_element": {"Zr 4d": 0.72, "Ge 4s": 0.007, "Ge 4p": 0.14, "Sb 5s": 0.012, "Sb 5p": 0.11}}, "structure": {"cell": {"a": 8.666, "c": 5.867}, "sites": [["Zr", "4d", "1/3", "2/3", 0], ["Zr", "6g", 0.2643, 0, 0.25], ["Ge", "2b", 0, 0, 0], ["Sb", "6g", 0.6057, 0, 0.25]], "relaxed_in": "r²SCAN", "starting_structure": "a calculated one from the Materials Project"}, "ground_state": {"method": "r²SCAN", "program": "our DFT code", "energy_above_hull_meV_per_atom": 0, "magnetic_order": "none"}, "notes_on_the_results": {"notes": ["Within 1.5 eV of the Fermi level the density of states, per eV and atom and averaged over about 0.1 eV, is highest (1.16) at the upper end of that range. Within 1.5 eV of the Fermi level it is lowest (0.32) at −0.60 eV."]}, "run_times": {"this_property": ["Our DFT code, r²SCAN single point with density of states (18 atoms, 150 k-points, 891-point k-mesh for the density of states): 32 s on 16 vCPUs (AMD EPYC)."]}}